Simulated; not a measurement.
{"material": "amorphous Si₈₉Zr₁₁ oxide", "family": "silicate glasses and oxynitrides", "design": {"base": "Si", "second": "Zr", "second_percent": 11, "third": null, "third_percent": 0, "fourth": null, "fourth_percent": 0, "nitrogen": 0}, "nominal_atomic_percent": {"O": 66.67, "Si": 29.67, "Zr": 3.67}, "method": "One cell of this glass, which learned potentials quenched from the melt and DFT then relaxed. One cell's values scatter about the glass's. Springs kept the hot anions from pairing. So fast a quench leaves more disorder than a real glass has, and the composition may really crystallise or unmix. VASP then calculated the cells in r²SCAN+rVV10 at one k-point, without spin. A cell counts as relaxed if no force is over 0.15 eV/Å. A learned potential proposes how the ions follow a strain or a field, and directions in which it slides are pinned. That can leave one cell's modulus a fifth too high. The moduli are Voigt's averages, an upper bound. Neighbours are counted within 1.32 times the cation's usual distance to its three nearest anions, and their means are over the cations. The mean bond length averages each kind of bond's median. The formation energy is from the elements' crystals and molecules, whose runs had their own cutoff and k-meshes, with no correction. The electrons' responses are plain r²SCAN's. The spectrum is of independent electrons on a finer mesh, with the empty bands raised by HSE06's shift. Tauc's line is fitted where α is 30,000 to 100,000 per cm, and no gap is given where it ends well below the cells' lowest transitions. The index is at 633 nm, from ε∞ in a finite field, with that spectrum's dispersion.", "check_against_measurements": {"summary": "Against measurements on dense films and bulk glasses of oxides and oxynitrides, this method's mean error, and its root-mean-square error in a change, were: density 1% low and 5% (45 cases); Young's modulus 18% low and 21% (29 cases); index 1% high and 3% (34 cases); dielectric constant κ 3% low and 37% (76 cases); Tauc gap 13% low and 23% (31 cases, and 1 with no value). Over amorphous materials of all sorts, they were 1% high and 2% for 50 bond lengths, and 1% high and 13% for 53 coordination numbers. No formation energy or thermal conductivity was compared.", "properties": {"density": {"bar": "met", "least_change_taken_as_resolved": "12%"}, "Young's modulus": {"bar": "missed, with an error in a change of 21% (23% among films), against a bar of 11% and 64% for predicting no change", "least_change_taken_as_resolved": "26%"}, "refractive index": {"bar": "missed, with an error in a change of 4.1% among films, against a bar of 3.5% and 19% for predicting no change", "least_change_taken_as_resolved": "7%"}, "dielectric constant κ": {"bar": "missed, with an error in a change of 37% (45% among films), against a bar of 15% and 90% for predicting no change", "least_change_taken_as_resolved": "57%"}, "Tauc gap": {"bar": "missed, with an error in a change of 23%, against a bar of 9% and 39% for predicting no change", "least_change_taken_as_resolved": "26%"}, "mean bond length": {"bar": "missed, with an error in a change of 2.7% among films, against a bar of 2% and 22% for predicting no change", "least_change_taken_as_resolved": "4%"}, "mean coordination number": {"bar": "missed, with an error in a change of 13% (15% among films), against a bar of 10% and 69% for predicting no change", "least_change_taken_as_resolved": "17%"}}}, "atoms_in_the_cell": {"O": 66, "Si": 30, "Zr": 3}, "density_g_per_cm3": 2.345, "youngs_modulus_gpa": 53.873, "mean_coordination": 4.061, "mean_bond_length_angstrom": 1.662, "formation_energy_ev_per_atom": -3.002, "bulk_modulus_gpa": 27.401, "shear_modulus_gpa": 22.977, "failures": [], "structure_from_the_learned_potential": {"cubic_cell_side_angstrom": 11.539, "positions_angstrom": {"O": [[1.92, 7.985, 7.806], [6.031, 9.387, 4.958], [4.479, 9.644, 0.708], [9.04, 3.795, 9.737], [8.987, 2.75, 5.498], [5.905, 6.381, 6.232], [8.431, 7.246, 5.131], [3.664, 3.22, 1.099], [10.871, 10.048, 1.637], [2.076, 10.221, 1.635], [11.473, 5.232, 2.112], [10.576, 9.53, 5.344], [6.246, 8.803, 2.39], [4.606, 4.33, 10.536], [5.092, 1.391, 8.437], [4.278, 10.378, 3.233], [11.395, 2.745, 1.688], [0.547, 0.245, 0.149], [0.511, 0.443, 2.795], [3.265, 6.102, 5.919], [11.357, 2.502, 4.29], [9.604, 8.155, 2.938], [9.068, 8.457, 0.477], [11.49, 7.6, 1.143], [0.465, 7.218, 3.746], [8.38, 6.255, 10.658], [9.399, 3.75, 3.079], [2.213, 2.353, 3.043], [9.988, 1.3, 10.4], [3.833, 5.319, 3.416], [0.497, 0.556, 9.06], [5.261, 1.43, 5.777], [3.573, 3.693, 8.281], [10.473, 4.893, 5.098], [8.609, 8.622, 9.522], [0.047, 3.22, 9.378], [10.987, 7.872, 8.738], [4.304, 6.281, 8.822], [10.649, 10.153, 10.242], [9.091, 0.201, 6.037], [1.925, 4.273, 10.896], [0.563, 3.661, 6.812], [9.907, 2.04, 7.859], [10.953, 5.392, 10.63], [4.648, 9.074, 7.142], [4.74, 6.989, 1.294], [6.221, 3.825, 5.468], [6.396, 10.983, 7.099], [1.143, 5.721, 8.834], [1.475, 4.863, 4.682], [0.099, 0.223, 6.315], [7.972, 5.538, 6.968], [3.653, 3.547, 5.348], [9.332, 4.317, 0.7], [3.782, 0.693, 1.573], [6.581, 8.156, 11.294], [2.64, 1.403, 7.602], [0.151, 6.439, 6.569], [7.382, 1.81, 7.326], [4.141, 7.857, 3.671], [2.262, 6.694, 1.93], [5.989, 4.382, 8.138], [7.224, 8.443, 7.092], [4.864, 2.415, 3.37], [9.983, 10.119, 7.777], [3.256, 2.067, 10.225]], "Si": [[10.42, 4.047, 1.848], [5.026, 2.8, 4.949], [3.339, 3.457, 11.092], [3.078, 4.961, 4.818], [10.373, 10.759, 6.339], [0.625, 2.032, 2.948], [3.641, 2.087, 8.631], [10.048, 2.58, 9.415], [3.651, 2.143, 2.302], [8.13, 7.862, 10.874], [8.825, 1.659, 6.66], [0.633, 10.971, 1.547], [5.991, 0.995, 7.16], [3.649, 10.621, 1.75], [6.493, 4.863, 6.69], [0.682, 6.668, 2.257], [5.206, 9.104, 3.616], [5.533, 8.395, 0.973], [10.032, 3.442, 4.511], [11.197, 0.147, 10.347], [3.747, 6.71, 2.564], [10.252, 8.569, 1.541], [6.08, 9.499, 6.58], [7.473, 7.014, 6.355], [0.373, 4.932, 5.872], [0.678, 4.649, 9.943], [4.634, 4.728, 8.967], [9.38, 5.006, 10.792], [0.648, 7.05, 8.033], [10.068, 9.186, 9.07]], "Zr": [[10.315, 7.714, 4.681], [0.723, 1.697, 7.449], [3.73, 7.362, 7.3]]}}, "structure_relaxed_by_dft": {"cubic_cell_side_angstrom": 11.544, "positions_angstrom": {"O": [[1.909, 8.005, 7.81], [6.046, 9.406, 4.966], [4.484, 9.647, 0.72], [9.051, 3.796, 9.726], [8.995, 2.772, 5.515], [5.9, 6.388, 6.225], [8.424, 7.236, 5.114], [3.656, 3.221, 1.105], [10.878, 10.043, 1.64], [2.075, 10.218, 1.645], [11.473, 5.238, 2.117], [10.56, 9.518, 5.343], [6.253, 8.809, 2.399], [4.608, 4.324, 10.537], [5.097, 1.408, 8.451], [4.277, 10.378, 3.241], [11.4, 2.751, 1.687], [0.555, 0.237, 0.145], [0.508, 0.446, 2.791], [3.253, 6.081, 5.957], [11.355, 2.504, 4.292], [9.616, 8.129, 2.931], [9.093, 8.44, 0.462], [11.517, 7.6, 1.142], [0.477, 7.223, 3.754], [8.381, 6.258, 10.649], [9.399, 3.758, 3.08], [2.21, 2.356, 3.056], [10.0, 1.305, 10.407], [3.853, 5.317, 3.442], [0.496, 0.563, 9.052], [5.272, 1.434, 5.791], [3.563, 3.699, 8.283], [10.481, 4.907, 5.095], [8.6, 8.636, 9.52], [0.055, 3.224, 9.378], [10.971, 7.875, 8.733], [4.304, 6.29, 8.822], [10.653, 10.161, 10.236], [9.092, 0.212, 6.026], [1.927, 4.287, 10.902], [0.553, 3.666, 6.814], [9.924, 2.03, 7.859], [10.955, 5.397, 10.627], [4.658, 9.084, 7.143], [4.75, 6.991, 1.308], [6.226, 3.831, 5.465], [6.41, 10.993, 7.12], [1.139, 5.729, 8.83], [1.477, 4.863, 4.679], [0.094, 0.217, 6.302], [7.971, 5.549, 6.975], [3.653, 3.536, 5.363], [9.339, 4.323, 0.693], [3.771, 0.693, 1.582], [6.59, 8.162, 11.309], [2.644, 1.401, 7.6], [0.147, 6.447, 6.569], [7.393, 1.817, 7.34], [4.161, 7.855, 3.69], [2.278, 6.677, 1.948], [5.982, 4.382, 8.136], [7.238, 8.447, 7.092], [4.863, 2.414, 3.377], [9.977, 10.132, 7.772], [3.244, 2.074, 10.229]], "Si": [[10.421, 4.053, 1.847], [5.03, 2.798, 4.957], [3.336, 3.462, 11.102], [3.08, 4.954, 4.836], [10.366, 10.761, 6.328], [0.622, 2.036, 2.949], [3.637, 2.091, 8.637], [10.064, 2.579, 9.413], [3.647, 2.145, 2.309], [8.135, 7.865, 10.872], [8.833, 1.666, 6.664], [0.634, 10.971, 1.546], [6.0, 1.001, 7.178], [3.647, 10.625, 1.759], [6.493, 4.869, 6.692], [0.694, 6.666, 2.262], [5.217, 9.111, 3.629], [5.541, 8.397, 0.981], [10.033, 3.452, 4.514], [11.208, 0.149, 10.346], [3.763, 6.705, 2.582], [10.269, 8.561, 1.536], [6.096, 9.512, 6.59], [7.469, 7.018, 6.345], [0.377, 4.94, 5.874], [0.681, 4.658, 9.944], [4.629, 4.732, 8.968], [9.381, 5.008, 10.785], [0.639, 7.062, 8.035], [10.061, 9.197, 9.066]], "Zr": [[10.32, 7.695, 4.681], [0.727, 1.69, 7.433], [3.718, 7.382, 7.309]]}}, "run_times": ["melt and quench on the learned potential PET-MAD-S 1.6 (with VASP's single points, to correct its pressure), 6 runs (99 to 102 atoms): 2,711 to 7,871 s each on 4 vCPUs (AMD EPYC, Intel Xeon).", "r²SCAN+rVV10 relaxation in VASP, 6 runs (99 to 102 atoms): 196 to 1,051 s each on 16 vCPUs (AMD EPYC, Intel Xeon).", "r²SCAN response to a field in VASP, 4 runs (99 to 102 atoms): 935 to 2,505 s each on 16 vCPUs (AMD EPYC, Intel Xeon).", "r²SCAN response to a field in VASP (again, by damped steps, as the Born charges had missed their sum rule) (102 atoms): 3,181 s on 16 vCPUs (AMD EPYC).", "r²SCAN+rVV10 force constants in VASP, 4 runs (99 to 102 atoms): 437 to 1,153 s each on 16 vCPUs (AMD EPYC, Intel Xeon).", "r²SCAN+rVV10 elastic constants in VASP, 6 runs (99 to 102 atoms): 756 to 1,212 s each on 16 vCPUs (AMD EPYC, Intel Xeon).", "HSE06 levels in VASP, 4 runs (99 to 102 atoms): 103 to 196 s each on 16 vCPUs (AMD EPYC, Intel Xeon).", "r²SCAN optical spectrum in VASP, 4 runs (99 to 102 atoms): 530 to 930 s each on 16 vCPUs (AMD EPYC, Intel Xeon)."]}